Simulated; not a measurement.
{"formula": "VN", "space_group": "Fm-3m", "property": "sound speeds, the Debye temperature, and rough estimates of the thermal conductivity", "method": {"name": "Christoffel's equation for sound, starting from the crystal as relaxed in r²SCAN", "program": "dft", "in_general": "The elastic constants, from strained cells in the ground state's own method, give the speeds and the Debye temperature. Cahill's model gives the conductivity of a glass, and Slack's formula a rough one for the crystal, with no scattering calculated and the anharmonicity guessed from Poisson's ratio. In our test on 51 measured crystals, with r²SCAN's elastic constants, Slack's was typically off by a factor of 2.6, either way. The ground state's own program gives the stresses. Our own scripts fit the elastic constants to them, and apply the published formulas."}, "structure": {"cell": {"a": 4.148}, "sites": [["V", "4a", 0, 0, 0], ["N", "4b", 0.5, 0.5, 0.5]], "relaxed_in": "r²SCAN", "starting_structure": "a measured one from the Crystallography Open Database"}, "values": {"longitudinal_sound_speed_of_a_polycrystal_in_km/s": null, "shear_sound_speed_of_a_polycrystal_in_km/s": null, "Debye_mean_of_the_sound_speeds_in_km/s": null, "highest_sound_speed_in_any_direction_in_km/s": null, "lowest_sound_speed_in_any_direction_in_km/s": null, "acoustic_impedance_of_a_polycrystal_in_MRayl": null, "Debye_temperature_from_the_elastic_constants_in_K": null, "least_lattice_thermal_conductivity_at_300_K_by_Cahill's_model_in_W/(m_K)": null, "lattice_thermal_conductivity_at_300_K_by_Slack's_formula_in_W/(m_K)": null}, "notes_on_the_results": {"notes": ["Sound, from the elastic constants by the DFT code's r²SCAN: not settled. A strained cell lies 0.6 meV per atom lower than it would if its stress were linear in the strain, so the stresses give no reliable elastic constants. That can happen where a strain lets an open shell's orbitals or spins settle into another state, or where the crystal is near an instability."]}, "run_times": {"this_calculation": ["r²SCAN relaxation in a fixed cell for the elastic constants, 5 runs (4 atoms, 11,250 k-points, spin-polarised, 1 step): 25 s to 2.0 min each on 16 vCPUs (Intel Xeon), summing to 6.9 min."]}}